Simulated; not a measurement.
{"formula": "CoMnCr4S8", "space_group": "F-43m", "property": "orbital make-up of the electronic states", "method": {"name": "r²SCAN, with Löwdin's projections of the states", "program": "our DFT code", "known_error": "In our tests on 61 crystals, our DFT code and VASP agreed within 0.05 eV on a centre and 1 point on a share nine times in ten, but another choice of orbitals often changes a share by 10 to 60% of itself, and typically moves a centre by 0.1 eV, or by 0.3 for an early metal's d and 0.7 for a metal's p."}, "notes": ["Our DFT code projects the states on free atoms' orbitals, made orthogonal by Löwdin's method, and our own script averages over energy, so counts and shares are approximate.", "A shell's centre is the mean energy of the middle 80% of its filled states, over all its element's atoms, and its marks are the means around their 10% and 90% points. Its count includes its share of the bonds, so a formally empty shell has one too.", "Energies are from the valence-band top, and states are counted down to −12 eV, or −17 for Cr 3d and S 3p. A shell may have gaps between its marks, so its centre is a mean and needn't be a level. Weight in a distant band can pull a mark far out, and the centre too.", "The shares of the highest filled and the lowest empty state are means over any states that are degenerate with them. Those within 0.3 eV can differ, since a flatter band nearby can outweigh that state.", "The rest of the states lies in shells that aren't named, such as most elements' outer s, or in no orbital, as between the atoms. Most metals' empty p shells aren't projected on, so their neighbours' counts and shares take in part of that weight.", "The remaining notes are on the crystal's structure and ground state.", "r²SCAN's large moments can open a gap in a chalcogenide or pnictide of Fe, Co or Ni that is really a metal, as FeSe is, though a real gap may also be over twice as wide.", "r²SCAN can choose the wrong magnetic order, or give one to a crystal that really has none."], "values": {"filled_shells": {"Co 3d": {"electrons_per_atom": 7.4, "centre_eV": -2.39, "lower_mark_eV": -4.5, "upper_mark_eV": -0.6}, "Mn 3d": {"electrons_per_atom": 5.3, "centre_eV": -3.0, "lower_mark_eV": -4.6, "upper_mark_eV": -1.2}, "Cr 3d": {"electrons_per_atom": 4.7, "centre_eV": -2.23, "lower_mark_eV": -5.5, "upper_mark_eV": -0.8}, "S 3p": {"electrons_per_atom": 4.8, "centre_eV": -3.22, "lower_mark_eV": -5.2, "upper_mark_eV": -1.1}}, "shares_within_0.3_eV_of_the_valence_band_top_percent": {"S 3p": 48, "Cr 3d": 22, "Co 3d": 21, "Mn 3d": 5, "the rest": 4}, "shares_within_0.3_eV_of_the_conduction_band_bottom_percent": {"Co 3d": 43, "Cr 3d": 29, "S 3p": 17, "the rest": 11}, "shares_of_the_highest_filled_state_percent": {"S 3p": 55, "Co 3d": 27, "Cr 3d": 11, "Mn 3d": 4, "the rest": 3}, "shares_of_the_lowest_empty_state_percent": {"Cr 3d": 39, "Co 3d": 35, "S 3p": 11, "the rest": 15}, "other_spins_edge_below_the_valence_band_top_eV": 0.38, "other_spins_edge_above_the_conduction_band_bottom_eV": 0.44, "top_and_bottom_have_opposite_spins": false}, "structure": {"cell": {"a": 10.012}, "sites": [["Co", "4a", 0, 0, 0], ["Mn", "4c", 0.25, 0.25, 0.25], ["Cr", "16e", 0.6258, 0.6258, 0.6258], ["S", "16e", 0.3859, 0.3859, 0.3859], ["S", "16e", 0.8671, 0.8671, 0.8671]], "relaxed_in": "r²SCAN", "starting_structure": "a calculated one from the Materials Project"}, "ground_state": {"method": "r²SCAN", "program": "our DFT code", "energy_above_hull_meV_per_atom": 1, "magnetic_order": "ferrimagnetic"}, "run_times": {"this_property": ["Our DFT code, r²SCAN single point with density of states (14 atoms, 5×5×5 k-mesh, 10×10×10 k-mesh for the density of states, spin-polarised): 34 s on 16 vCPUs (AMD EPYC)."]}}